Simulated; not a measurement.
{"formula": "SiTe2", "space_group": "P-3m1", "property": "Raman spectrum", "method": {"name": "harmonic modes at Γ, from force constants by displacements in r²SCAN+rVV10", "program": "The DFT code, with our own scripts for the modes and their symmetries", "known_error": "In our tests on 8 metals, half of 23 measured Raman lines were met within 2.1%, but three were 13 to 15% off."}, "notes": ["The lines' areas aren't calculated.", "The k-points can move a metal's low modes far: in our tests a denser mesh raised one by half in one metal, and made a large imaginary one real in another.", "The values leave out spin–orbit coupling.", "The remaining notes are on the crystal's structure and ground state.", "A real form can lie above another if it is made at high pressure or temperature. DFT can also misrank two forms, as r²SCAN puts rutile above anatase, and hcp Co above bcc."], "caution": "Some of these results are doubtful; see the notes after them.", "values": {"lines_allowed_by_symmetry": 2, "strongest_line_cm-1": null, "strongest_line_percent_of_area": null, "strongest_line_efficiency_1e-9_per_cm_per_sr": null, "total_efficiency_1e-9_per_cm_per_sr": null, "lines": [{"frequency_cm-1": 82, "symmetry": "Eg", "kinetic_energy_and_motion": "Te 100%"}, {"frequency_cm-1": 150, "symmetry": "A1g", "kinetic_energy_and_motion": "Te 100%"}], "optical_modes_by_where_symmetry_allows_them": {"Raman": "A1g + Eg", "infrared": "A2u + Eu"}}, "structure": {"cell": {"a": 3.788, "c": 6.74}, "sites": [["Si", "1a", 0, 0, 0], ["Te", "2d", "1/3", "2/3", 0.2386]], "relaxed_in": "r²SCAN+rVV10", "starting_structure": "a calculated one from the Materials Project"}, "ground_state": {"method": "r²SCAN+rVV10", "program": "dft", "energy_above_hull_meV_per_atom": 121, "magnetic_order": "none"}, "notes_on_the_results": {"notes": ["In r²SCAN+rVV10 the crystal has no gap, so any laser would be in resonance.", "A separate calculation of its harmonic spectrum, by frozen waves, found no imaginary mode at its own wavevectors.", "The remaining notes are on the crystal's structure and ground state.", "The crystal lies 121 meV per atom above another structure of this formula, one built by analogy with a form of SiS₂, in space group P2_1/c, whose strongest bonds, judged by their lengths, form a three-dimensional network."]}, "run_times": {"this_property": ["r²SCAN+rVV10 finite-difference Γ-point phonons with their ground state (3 atoms, 2,890 k-points): 55 s on 16 vCPUs (AMD EPYC)."]}}